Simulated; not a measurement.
{"formula": "Sc4Bi2N", "space_group": "I4/mmm", "property": "magnetic moments under pressure", "method": {"name": "r²SCAN, from cells of slightly less and more volume with the shape and atoms relaxed, at 0 K", "program": "dft", "known_error": "In our tests of r²SCAN on three strongly magnetic metals, the net moment's fall with pressure was within 12% of the measured one in two of them, but three times too small in YFe₂, and in 29 crystals whose d ln m/d ln V was 1 or more, another meta-GGA found no magnetic order in half, and typically differed by a factor of two in the rest."}, "notes": ["The values leave out spin–orbit coupling."], "caution": "The crystal's structure or ground state is in some doubt; see the notes after the results.", "structure": {"cell": {"a": 4.415, "c": 15.186}, "sites": [["Sc", "4c", 0, 0.5, 0], ["Sc", "4e", 0, 0, 0.1503], ["Bi", "4e", 0, 0, 0.3519], ["N", "2a", 0, 0, 0]], "relaxed_in": "r²SCAN", "starting_structure": "a calculated one from the Alexandria database"}, "values": {"log_moment_slope_with_log_volume": 2.38, "hydrostatic_bulk_modulus_GPa": 78.2}, "ground_state": {"method": "r²SCAN", "program": "dft", "energy_above_hull_meV_per_atom": 55, "magnetic_order": "ferromagnetic"}, "notes_on_the_results": {"notes": ["With 2% less and more volume (steps of 0.02 in ln V), and the shape and atoms relaxed, in the same magnetic order, the pressure changes by +1.64 and −1.49 GPa, which is a bulk modulus of 78.2 GPa. Each 1% of volume changes a by 0.34% and c by 0.32%.", "The integral of the spin density's size, which is 0.29 μB per atom, changes by −5.11% when squeezed and by +4.42% when stretched, so d ln m/d ln V is 2.38. The net moment changes by −0.088 and +0.074 μB per formula unit.", "The remaining notes are on the crystal's structure and ground state.", "DFT often gives a metal weak moments that the real one lacks, so this one's may not be real."]}, "run_times": {"this_property": ["r²SCAN relaxation in a fixed cell, 5 runs (7 atoms, 576 k-points, spin-polarised): from 17 s (3 steps) to 25 s (2 steps) on 16 vCPUs, summing to 1.8 min."]}}